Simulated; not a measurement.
{"property": "adsorption energy", "adsorbate": "N", "adsorbate_name": "nitrogen atom", "adsorbate_formula": "N", "surface": "bare amorphous Al₂O₃", "series": ["Adsorption of single atoms on bare amorphous Al₂O₃, changing the element", "Adsorption of NHx on bare amorphous Al₂O₃, changing the number of H", "Adsorption of N on bare Al₂O₃, changing its form and face", "Adsorption of N on amorphous Al₂O₃, changing how the surface is ended"], "definition": "The energy of the slab with one adsorbate, less those of the relaxed clean slab and the free adsorbate, so that a negative one means binding. It has no zero-point, thermal or spin–orbit term.", "method": "Plane-wave PAW DFT, with a dipole correction and Gaussian smearing of 0.01 eV, extrapolated to none. r²SCAN+rVV10 relaxed the slabs at a cutoff of 570 eV with the Γ point. rev-vdW-DF2, RPBE-D3, HSE06-D3 and ωB97M-V are self-consistent single points on those structures, at 510 eV (570 for ωB97M-V). D3 is the dftd3 library's, with zero damping for RPBE and Becke–Johnson damping for HSE06. The free adsorbate is in a box, at Γ. The DFT code's cutoffs are the middle of a smooth edge, and its single points have its search for lower electronic states. Its runs with the adsorbate are spin-polarised, with the total moment held.", "slab": "The slab was cut from a glass that the learned potential PET-MAD-S 1.6 quenched from the melt, and that r²SCAN+rVV10 relaxed to zero stress. Its lower part is held, and carries three split water molecules. That potential placed the water, and annealed the slab, and r²SCAN+rVV10 then chose among several forms. Its cell has 36 Al, 57 O and 6 H, and one adsorbate on one side, which is 0.90 per nm².", "search": "The learned potential PET-MAD with D3 proposed poses from 64 starts and 8 further moves. DFT took a few steps in 20 trials, starting with 1 or 3 unpaired electrons, and went on to relax 5. The search didn't look for reactions with the surface or for sites beneath it, which may lie lower. Starts were put in contact, so a barrier may lie between the gas and a structure here.", "known_errors": "Against 25 measured energies of small molecules on bare MgO, TiO₂ and ZnO, r²SCAN+rVV10 passed our check. It missed them by 0.12 eV on average (20% of their mean), always binding too strongly, and changes between like cases by 0.08 eV (23%). The other methods' errors in the energies were 9% in rev-vdW-DF2, 17% in RPBE-D3, 24% in HSE06-D3 and 19% in ωB97M-V. None of those adsorbates was a radical or a reactive fragment, so this case counts as unchecked. In 76 adsorptions of molecules on silicon and, less often, its oxide and nitride, mostly weak ones, the mean differences from our values corrected to CCSD(T) were 8% (0.05 eV) for r²SCAN+rVV10, 10% for rev-vdW-DF2, 12% for ωB97M-V, 15% for RPBE-D3 and 17% for HSE06-D3. In 70 random cases, two searches that were at least as thorough as this one differed by over 0.05 eV in five (by up to 1.2 eV, or about 50%), and in a sixth only one of them found a minimum with the molecule whole. So a lower structure is missed in a few per cent or more. In 25 cases, 1.3 to 2 times the area moved the energy by 0.02 eV on average (1%), and 0.19 at most. In 27 cases on nine crystalline faces, a slab half as thick again moved it by 0.01 eV on average (1%) and 0.08 at most, but on rutile TiO₂(110) the thickness moved it by up to 0.3 eV (12%). ", "notes": ["This is one patch of 1.1 nm² of one glass, whose sites differ from each other and from other patches'."], "adsorption_energy_eV": {"r²SCAN+rVV10": -1.22, "rev-vdW-DF2": -1.5, "RPBE-D3": -1.38, "HSE06-D3": -1.26, "ωB97M-V": -1.1}, "the_same_from_half_of_N2_eV": {"r²SCAN+rVV10": 3.58, "rev-vdW-DF2": 3.66, "RPBE-D3": 3.68, "HSE06-D3": 3.64, "ωB97M-V": 3.91}, "in_r²SCAN+rVV10": {"geometry": {"about": "A bond here is a distance within 0.4 Å of the sum of two covalent radii, or 0.3 Å with H.", "binding": "It is bonded to 1 Al and 1 O of the surface.", "bonds_to_the_surface": {"adsorbate N to surface Al (which had bonds to 3 O)": {"ang": [1.85], "bond_index_ICOBI": [0.68]}, "adsorbate N to surface O (which had bonds to 2 Al)": {"ang": [1.5], "bond_index_ICOBI": [1.1]}}, "height_of_its_lowest_N_over_the_outermost_O_ang": 1.26, "largest_move_in_the_slab_but_for_H_ang": {"Al": 0.41}, "shortest_distance_to_its_periodic_images_ang": 10.36}, "parts_of_the_energy_eV": {"straining_the_slab": 0.75, "joining_the_two_in_those_shapes": -1.97}, "rVV10's_term_within_the_whole_eV": -0.06, "bader_charges_e": {"net_on_the_adsorbate's_atoms": -0.57, "at_its_closest_bonds_before_and_after": {"surface Al (which had bonds to 3 O)": [2.54, 2.54], "surface O (which had bonds to 2 Al)": [-1.68, -1.12]}}, "shift_of_the_vacuum_level_on_adsorption_eV": 0.36, "moments_muB": {"free_adsorbate": 3.0, "clean_slab": 0.0, "slab_with_the_adsorbate": 1.0, "of_which_on_the_adsorbate_by_hirshfeld": 0.79}, "vibrations": {"about": "Harmonic and unscaled. The slab is fixed but for atoms bonded to the adsorbate (unless 6.5 or more times as heavy as their partner), so some modes are partly the slab's. The zero-point change is with all of it fixed. The adsorbed list has only modes with over 12% of their kinetic energy on the adsorbate. Modes against the surface are rough, and those under 100 cm⁻¹ aren't listed.", "adsorbed_per_cm": [901], "change_of_zero_point_energy_on_adsorption_eV": 0.08}, "other_relaxed_structures": [{"binding": "It is bonded to 2 Al and 1 O of the surface. Within the slab 1 Al–O bond opened.", "closest_bonds": ["adsorbate N to surface Al (which had bonds to 3 O), 1.84 Å", "adsorbate N to surface Al (which had bonds to 5 O), 1.93 Å"], "energy_from_the_same_zero_eV": -1.2}, {"binding": "It has become NO (with O from the slab, bonded to the surface's Al). Within the slab 3 Al–O bonds opened and 1 Al–O bond formed.", "moment_muB": 3.0, "energy_from_the_same_zero_eV": 1.72}], "structure": {"about": "In Å, from the slab's nearest atom, with z along the outward normal.", "cell_ang": [[10.363, 0.0, 0.0], [-0.074, 10.699, 0.0], [0.0, 0.0, 27.0]], "adsorbate": ["N 0.69 -0.41 1.26"], "nearest_atoms_of_the_slab": ["O 0.00 0.00 0.00", "Al 1.80 0.09 -0.14", "Al -1.08 -1.14 -0.99", "O -0.05 -2.55 -0.66", "O 2.34 -1.20 -1.23", "O 2.82 1.37 -0.52", "Al 1.16 -2.13 -2.18", "O -2.29 0.27 -1.22", "O -0.21 -0.95 -2.56", "O -2.67 -2.16 -1.17"]}}, "orbital_levels_from_the_vacuum_eV": {"about": "A thin slab's edges differ from a thick crystal's, and may be those of either face. An empty level within 1.2 eV of the vacuum is left out.", "r²SCAN+rVV10": {"clean_slab_over_the_whole_zone": {"highest_filled": -7.2, "lowest_empty": -2.87}, "free_adsorbate": {"highest_filled": -8.85, "lowest_empty": -3.11}, "with_the_adsorbate_on_the_mesh": {"highest_filled": -5.91, "lowest_empty": -3.24, "shares_of_those_on_the_adsorbate": [0.67, 0.31]}}, "HSE06": {"clean_slab_over_the_whole_zone": {"highest_filled": -8.03, "lowest_empty": -2.64}, "free_adsorbate": {"highest_filled": -9.79, "lowest_empty": -2.74}, "with_the_adsorbate_on_the_mesh": {"highest_filled": -6.73, "lowest_empty": -2.98, "shares_of_those_on_the_adsorbate": [0.67, 0.0]}}}, "runs_below": "They are those on the slab with its adsorbate, and any that ran out of memory. The references' had like inputs, and are left out with their warnings. The first steps were stopped after six on purpose, which the DFT code can call a failure.", "run_times": ["search for poses with the learned potential PET-MAD-S 1.6.0 and D3 (100 atoms): 422 s on 16 vCPUs (AMD EPYC).", "r²SCAN+rVV10 first steps from several poses in the DFT code, 5 runs (100 atoms): 338 to 920 s each on 8 vCPUs (AMD EPYC, Intel Xeon).", "r²SCAN+rVV10 relaxation, 4 runs (100 atoms): 30 to 75 s each on 8 vCPUs (AMD EPYC).", "r²SCAN+rVV10 forces at displaced structures, for vibrations, in the DFT code (100 atoms): 547 s on 8 vCPUs (AMD EPYC).", "r²SCAN+rVV10 single point, 3 runs (100 atoms): 124 to 250 s each on 8 vCPUs (AMD EPYC, Intel Xeon).", "rev-vdW-DF2 and RPBE single points (100 atoms): 86 s on 8 vCPUs (AMD EPYC).", "HSE06 single point (100 atoms): 519 s on 8 vCPUs (AMD EPYC).", "run in the DFT code that needed more memory: 334 s on 8 vCPUs (AMD EPYC).", "ωB97M-V single point (100 atoms): 1,439 s on 16 vCPUs (Intel Xeon)."]}